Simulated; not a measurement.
{"formula": "TiCuSi2", "space_group": "I4/mmm", "property": "plasma frequency and Fermi velocity", "method": {"name": "r²SCAN", "program": "The DFT code and BoltzTraP2 26.3.1", "known_error": "In our tests on 28 metals, its plasma frequencies missed the measured ones by 13% in the median and were mostly too high, most of all in the magnets Fe and FeSn, at 1.7 and 2.6 times the measured."}, "notes": ["BoltzTraP2 interpolated the bands from 1183 irreducible k-points. The sums over the Fermi surface are at 300 K, without spin–orbit coupling. The plasma frequency is Drude's, unscreened. All electrons are taken to have one mean free path λ, which isn't calculated. Correlations that make electrons heavier are left out."], "caution": "The crystal's structure or ground state is in some doubt; see the notes after the results.", "values": {"plasma_frequency_eV": 4.01, "rms_fermi_velocity_1e5_m_per_s": 4.95, "resistivity_times_mean_free_path_1e-16_ohm_m2": 16.0, "lowest_plasma_frequency_eV": 3.01, "highest_plasma_frequency_eV": 4.42, "resistivity_times_mean_free_path_along_best_axis_1e-16_ohm_m2": 13.8, "resistivity_times_mean_free_path_along_worst_axis_1e-16_ohm_m2": 23.5}, "structure": {"cell": {"a": 3.6, "c": 16.927}, "sites": [["Ti", "4e", 0, 0, 0.1136], ["Cu", "4d", 0, 0.5, 0.25], ["Si", "4c", 0, 0.5, 0], ["Si", "4e", 0, 0, 0.3424]], "relaxed_in": "r²SCAN", "starting_structure": "a calculated one from the Alexandria database"}, "ground_state": {"method": "r²SCAN", "program": "dft", "energy_above_hull_meV_per_atom": 96, "magnetic_order": "none"}, "notes_on_the_results": {"notes": ["The plasma frequency is 4.42 eV in the ab plane and 3.01 along c, with a root mean square of 4.01. On their own k-mesh, these sums have 0.34 states per eV and atom at the Fermi level.", "The resistivity times λ is 13.8 × 10⁻¹⁶ Ω m² in the ab plane and 23.5 along c, with a harmonic mean of 16.0.", "The remaining notes are on the crystal's structure and ground state.", "The crystal lies 96 meV per atom above another structure of this formula, one built by analogy with a form of HfCuSi₂, in space group P4/nmm."]}, "run_times": {"this_property": ["r²SCAN single point with band energies, 2 runs (8 atoms, 512 k-points): 15 s (bands at 72 k-points) and 36 s (bands at 180 k-points) on 4 vCPUs (Intel Xeon).", "r²SCAN single point with band energies, 5 runs (8 atoms, 512 k-points): from 10 s (bands at 320 k-points) to 16 s (bands at 1,183 k-points) on 16 vCPUs (Intel Xeon), summing to 64 s.", "BoltzTraP2, band interpolation and Boltzmann transport, 4 runs (8 atoms, 4 bands): from 5 s (72 irreducible k-points) to 13 s (1,183 irreducible k-points) on 4 vCPUs (AMD EPYC), summing to 33 s.", "Together these used 23 vCPU-minutes."]}}